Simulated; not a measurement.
{"formula": "MnS2O6F2", "space_group": "P-3", "property": "one free layer's structure and bands, and the energy to peel it off the crystal", "method": {"name": "r²SCAN+U+rVV10 (U = 1.7 eV on Mn), with HSE06 for the gap that is marked so", "program": "dft", "known_error": "Layers with moments or a Hubbard U are all but untested against measurement, and in our tests of r²SCAN+rVV10 on others its exfoliation energies lay within the wide scatter of measurements for three crystals and 35% under the one measurement for a fourth, the gaps of 11 monolayers were on average a fifth narrower than tunnelling spectra give on a substrate (which itself narrows them), and the ionisation energies of three dichalcogenides were within 0.15 eV of the usual values on a substrate, so that with the narrow gaps their affinities came out 0.4 to 0.6 eV too large, while wide-gap BN's ionisation energy was 1.5 eV too small. Those tests were all without HSE06."}, "notes": ["The gap is called direct or indirect in the zone of the layer's magnetic cell.", "X lies along the layer's a, and Y along its b.", "The layer's gap and levels depend on the Hubbard U, and on the program: in our tests on three such layers, two programs' gaps differed by 0.03 to 0.5 eV.", "The layer's values leave out spin–orbit coupling.", "The free layer keeps the order of spins that it has within the crystal, and no other was tried.", "The shortest contact between the crystal's layers is F–F.", "The layer was relaxed with about 14 Å of vacuum between its images, keeping its symmetry, and wasn't tested for distortions or unstable vibrations. Its cell is converged to about 0.3% by its stress, with any steps made between relaxations in fixed cells.", "The space group and the ground state are the bulk crystal's, as are the sizes of the errors in the later notes, though their warnings about the method hold for the layer too.", "The remaining notes are on the crystal's structure and ground state.", "In our tests on oxides of divalent Mn or Ni, the gap in r²SCAN with a U was mostly too narrow, by up to 1.8 eV.", "r²SCAN+U+rVV10 can choose the wrong magnetic order, or give one to a crystal that really has none."], "caution": "Some of these results are doubtful; see the notes after them.", "values": {"exfoliation_energy_meV_per_Å2": 11.7, "exfoliation_energy_meV_per_atom": 24, "layer_band_gap_eV": 5.49, "layer_gap_is_direct": null, "layer_least_direct_gap_eV": 5.56, "layer_least_direct_gap_at": "X", "layer_band_gap_hse06_eV": 6.53, "layer_ionisation_energy_eV": 7.22, "layer_electron_affinity_eV": 1.73, "layer_magnetic_order": "antiferromagnetic", "layer_thickness_between_outermost_nuclei_Å": 6.33, "layer_strain_when_freed_percent": -0.5, "layer_spacing_in_the_crystal_Å": 6.68, "shortest_contact_between_layers_Å": 2.97}, "structure": {"free_layer": {"layer_group_in_its_standard_setting": "p-3", "cell": {"a": 5.078, "b": 8.792, "gamma": 90.01}, "columns": ["element", "x", "y", "height_Å", "moment_within_its_sphere_μB"], "atoms": [["Mn", 0.0, 0.0, 0.0, 4.3], ["Mn", 0.5, 0.5, 0.0, -4.3], ["S", 0.0001, 0.6666, -1.607, 0.0], ["S", 0.5001, 0.1666, -1.607, 0.0], ["S", 0.4999, 0.8334, 1.607, 0.0], ["S", 0.9999, 0.3334, 1.607, 0.0], ["O", 0.1149, 0.8121, -1.264, 0.01], ["O", 0.1608, 0.5364, -1.264, -0.01], ["O", 0.2245, 0.1513, -1.264, 0.02], ["O", 0.6149, 0.3121, -1.264, -0.01], ["O", 0.6608, 0.0364, -1.264, 0.01], ["O", 0.7245, 0.6513, -1.264, -0.02], ["O", 0.2755, 0.3487, 1.264, -0.02], ["O", 0.3392, 0.9636, 1.264, 0.01], ["O", 0.3851, 0.6879, 1.264, -0.01], ["O", 0.7755, 0.8487, 1.264, 0.02], ["O", 0.8392, 0.4636, 1.264, -0.01], ["O", 0.8851, 0.1879, 1.264, 0.01], ["F", 0.0001, 0.6666, -3.163, 0.0], ["F", 0.5001, 0.1666, -3.163, 0.0], ["F", 0.4999, 0.8334, 3.163, 0.0], ["F", 0.9999, 0.3334, 3.163, 0.0]], "relaxed_in": "r²SCAN+U+rVV10 (U = 1.7 eV on Mn)"}, "bulk_crystal": {"cell": {"a": 5.104, "c": 6.683}, "sites": [["Mn", "1a", 0, 0, 0], ["S", "2d", "1/3", "2/3", 0.2391], ["O", "6g", 0.0769, 0.3755, 0.188], ["F", "2d", "1/3", "2/3", 0.4723]], "relaxed_in": "r²SCAN+U+rVV10 (U = 1.7 eV on Mn)", "starting_structure": "a guess, made by putting other elements into another crystal's structure, and relaxing or resizing it with learned potentials"}}, "ground_state": {"method": "r²SCAN+U+rVV10", "program": "dft", "energy_above_hull_meV_per_atom": 0, "magnetic_order": "antiferromagnetic"}, "notes_on_the_results": {"notes": ["The layer's gap comes out indirect, with its valence top at X and its conduction bottom at Γ, but by under 0.1 eV, too little for the method to settle.", "In HSE06, by the DFT code, at the same positions and without spin–orbit coupling, the layer's gap is 6.53 eV. The crystal's gap in HSE06 is 6.39 eV.", "The cell given is the layer's magnetic one, with 2 times the area of its chemical cell."]}, "run_times": {"this_property": ["r²SCAN+U+rVV10 single point, 8 runs (22 atoms, spin-polarised): from 9 s (15 k-points, cell with vacuum) to 39 s (60 k-points) on 16 vCPUs (AMD EPYC), summing to 2.2 min.", "r²SCAN+U+rVV10 relaxation in a fixed cell, 5 runs (22 atoms, 15 k-points, spin-polarised, cell with vacuum): from 18 s (7 steps) to 24 s (6 steps) on 16 vCPUs (AMD EPYC), summing to 1.8 min.", "r²SCAN+U+rVV10 single point with band energies, 2 runs (22 atoms, 15 k-points, spin-polarised, cell with vacuum): 40 s (bands at 50 k-points) and 46 s (bands at 63 k-points) on 16 vCPUs (AMD EPYC).", "HSE06 single point with band energies (22 atoms, 8 k-points, bands at 2 k-points, spin-polarised, cell with vacuum): 53 s on 32 vCPUs (AMD EPYC).", "HSE06 single point with band energies (22 atoms, 24 k-points, bands at 2 k-points, spin-polarised): 47 s on 16 vCPUs (AMD EPYC).", "Together these used 2.1 vCPU-hours."]}}